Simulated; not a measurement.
{"formula": "Na5HfAs3", "space_group": "P2_1/c", "property": "band gap", "method": {"name": "HSE06, without phonons or spin–orbit coupling, but for the values that name the coupling", "program": "dft", "known_error": "In our tests on 150 semiconductors to which it gave 1 to 4 eV, HSE06 missed the measured gap by 0.3 eV on average, and was up to about 1 eV too narrow in ionic ones."}, "notes": ["HSE06's band edges were sought on its k-mesh, at points where the ground state's bands lie at or near their edges, and where its own levels pointed to a narrower gap. So a place that symmetry doesn't fix is usually taken from those bands, and is only rough.", "The change that spin–orbit coupling makes to the gap is from HSE06 made self-consistent with it.", "Coordinates of k are in the reciprocal axes of the conventional cell."], "structure": {"cell": {"a": 8.419, "b": 7.521, "c": 16.101, "beta": 121.01}, "sites": [["Na", "4e", 0.0023, 0.1624, 0.0812], ["Na", "4e", 0.0844, 0.0069, 0.7626], ["Na", "4e", 0.2594, 0.512, 0.0932], ["Na", "4e", 0.3205, 0.6536, 0.7426], ["Na", "4e", 0.4042, 0.0286, 0.0846], ["Hf", "4e", 0.3386, 0.1418, 0.4136], ["As", "4e", 0.0559, 0.2412, 0.9173], ["As", "4e", 0.3423, 0.707, 0.9299], ["As", "4e", 0.3532, 0.2374, 0.2648]], "relaxed_in": "r²SCAN", "starting_structure": "a measured one from the Crystallography Open Database"}, "values": {"band_gap_eV": 1.57, "gap_type": "indirect", "valence_top_at": "zone-boundary point k = (0, 0.5, 0)", "conduction_bottom_at": "near k = (0.5, 0.42, 0)", "least_direct_gap_eV": 1.61, "least_direct_gap_at": "zone-boundary point k = (0, 0.5, 0)", "band_gap_with_spin_orbit_eV": 1.57, "least_direct_gap_with_spin_orbit_eV": 1.61}, "ground_state": {"method": "r²SCAN", "program": "dft", "energy_above_hull_meV_per_atom": 0, "band_gap_eV": 1.22, "band_gap_with_spin_orbit_eV": 1.22, "magnetic_order": "none"}, "run_times": {"this_property": ["HSE06 single point with band energies (36 atoms, 12 k-points, bands at 8 k-points): 78 s on 32 vCPUs (AMD EPYC).", "HSE06 single point with band energies (36 atoms, 4 k-points, bands at 1 k-point): 32 s on 16 vCPUs (AMD EPYC).", "HSE06+SOC single point with band energies (36 atoms, 4 k-points, bands at 1 k-point): 2.2 min on 32 vCPUs (AMD EPYC).", "Together these used 2.0 vCPU-hours."]}}